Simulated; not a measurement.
{"formula": "AuTeI", "space_group": "P2_1/c", "property": "dielectric response", "method": {"name": "r²SCAN perturbation theory for the field, and r²SCAN+rVV10 finite displacements for the vibrations, at 0 K", "program": "dft", "known_error": "In our tests against measurements, in r²SCAN, electronic permittivities over 5, in transition metals' compounds, were typically 16% too high (12 crystals), and static ones under 20 in those compounds were 13% off (10, mostly measured at room temperature)."}, "notes": ["In our tests on crystals that have gaps under 1.5 eV and no Pb or Bi, the electronic permittivity was up to 40% off.", "The indices and the reflectance, at normal incidence, hold well below the gap and above the vibrations, and the polarisability is by Clausius and Mossotti's relation. A single permittivity is a mean over directions, and the single index and the reflectance follow from the mean electronic permittivity. The principal indices are listed lowest first, and the birefringence is their spread.", "Tensors have x along a and y in the plane of a and b, and a Born tensor is that of the atom at its site's listed position, with a row for each direction of the field.", "The listed frequencies are harmonic, at Γ and transverse, with each degenerate set given once. Stability away from Γ wasn't calculated.", "The values leave out spin–orbit coupling.", "The remaining notes are on the crystal's structure and ground state.", "With spin–orbit coupling a gap in r²SCAN+rVV10 is usually too narrow, so it needn't be nearer the real one than the gap without."], "caution": "Some of these results are doubtful; see the notes after them.", "values": {"static_permittivity": 15.3, "electronic_permittivity": 11.6, "ionic_permittivity": 3.71, "refractive_index": 3.41, "principal_refractive_indices": [2.659, 3.578, 3.871], "birefringence": 1.212, "reflectance_below_the_gap": 0.298, "electronic_polarisability_Å3_per_formula_unit": 18.3, "static_permittivity_tensor": [[11.0, 0, -4.5], [0, 18.4, 0], [-4.5, 0, 16.6]], "electronic_permittivity_tensor": [[9.43, 0, -3.62], [0, 12.8, 0], [-3.62, 0, 12.6]], "born_charges_e": [{"site": "Au", "mean": 0.63, "tensor": [[0.57, -0.01, -0.22], [-0.04, 0.53, -0.04], [-0.16, 0.27, 0.8]]}, {"site": "Te", "mean": 1.04, "tensor": [[1.11, -0.29, -0.4], [0.37, 1.01, 1.26], [-0.88, 1.21, 1.0]]}, {"site": "I", "mean": -1.67, "tensor": [[-1.68, -0.36, 0.62], [-0.4, -1.54, -0.4], [1.03, -0.45, -1.8]]}], "infrared_active_frequencies_cm-1": [42, 54, 55, 59, 61, 69, 75, 117, 124, 129, 135, 169, 169, 179, 184], "permittivity_that_each_adds": [0.33, 0.99, 0.25, 0.42, 0.77, 0.02, 0.01, 0.04, 0.04, 0.75, 0.04, 0.01, 0.0, 0.03, 0.0], "other_optical_frequencies_cm-1": [40, 51, 53, 55, 57, 58, 59, 62, 78, 80, 122, 124, 137, 138, 170, 170, 181, 183], "highest_polar_longitudinal_frequency_cm-1": 184}, "structure": {"cell": {"a": 7.282, "b": 7.672, "c": 7.309, "beta": 105.5}, "sites": [["Au", "4e", 0.0312, 0.1372, 0.2663], ["Te", "4e", 0.1764, 0.634, 0.9862], ["I", "4e", 0.3214, 0.0899, 0.1063]], "relaxed_in": "r²SCAN+rVV10", "starting_structure": "a measured one from the Crystallography Open Database"}, "ground_state": {"method": "r²SCAN+rVV10", "program": "dft", "energy_above_hull_meV_per_atom": 0, "magnetic_order": "none"}, "notes_on_the_results": {"notes": ["Light that passes straight through the layers has indices of 3.578 and 3.687, which differ by 0.109. The least direct gap is only 1.12 eV in r²SCAN+rVV10, whose gaps are usually too narrow, so the electronic permittivity and the figures that grow with it may be too large. In our tests r²SCAN's ε∞ was 7% above measurement in GaAs, but 29% in Cu₂O, whose band edge has d states.", "For a field straight across the layers the static permittivity is 9.05. Of the 3.71 that the ions add to the mean permittivity, 0.99 comes from the vibration at 54 cm⁻¹ (kinetic energy 80% I and 12% Au), 0.77 from that at 61 cm⁻¹ (72% I and 20% Au) and 0.75 from that at 129 cm⁻¹ (54% I and 43% Te). The lowest vibration that adds 0.1 or more is at 42 cm⁻¹ (53% Au, 26% I and 21% Te), and adds 0.33. The polar vibrations' mean frequency, weighted by what each adds and taken over inverse squares, is 61 cm⁻¹.", "The lowest optical vibration's kinetic energy is 49% Au, 29% I and 22% Te, and the highest one's 49% Au and 46% Te.", "The structure's symmetry forbids piezoelectricity.", "The remaining notes are on the crystal's structure and ground state.", "In our tests on compounds of Rh, Ir, Pd, Pt or Au with oxygen or a halogen, so narrow a gap in r²SCAN+rVV10 was typically 45 to 65% narrower than HSE06's, which may itself be too wide."]}, "run_times": {"this_property": ["r²SCAN+rVV10 finite-difference Γ-point phonons with their ground state (12 atoms, 60 k-points): 3.5 min on 16 vCPUs (Intel Xeon).", "r²SCAN DFPT permittivity and Born charges with their ground state (12 atoms, 60 k-points, further k-points of its own for the field's response): 2.4 min on 16 vCPUs (Intel Xeon).", "Together these used 95 vCPU-minutes."]}}